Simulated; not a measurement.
{"formula": "In3Ga4Sn", "space_group": "Pmmn", "property": "plasma frequency and Fermi velocity", "method": {"name": "r²SCAN", "program": "The DFT code and BoltzTraP2 26.3.1", "known_error": "In our tests on 28 metals, its plasma frequencies missed the measured ones by 13% in the median and were mostly too high, most of all in the magnets Fe and FeSn, at 1.7 and 2.6 times the measured."}, "notes": ["BoltzTraP2 interpolated the bands from 12771 irreducible k-points. The sums over the Fermi surface are at 300 K, without spin–orbit coupling. The plasma frequency is Drude's, unscreened. All electrons are taken to have one mean free path λ, which isn't calculated. Correlations that make electrons heavier are left out.", "The remaining notes are on the crystal's structure and ground state.", "r²SCAN puts grey tin, the reference for Sn, about 0.1 eV per atom too far below white tin, the metal (against the real difference in Mehl et al., arXiv:2010.07168). So a metal's formation energy can be about 0.1 eV too high for each Sn atom, as our fit to measured intermetallics also finds, with a wide scatter. That changes its energy above the hull only where elemental Sn is a competing phase."], "structure": {"origin_choice": 2, "cell": {"a": 3.995, "b": 6.16, "c": 14.927}, "sites": [["In", "2a", 0.25, 0.25, 0.0512], ["In", "4e", 0.25, 0.5055, 0.8046], ["Ga", "2a", 0.25, 0.25, 0.6358], ["Ga", "2b", 0.25, 0.75, 0.0895], ["Ga", "4e", 0.25, 0.0413, 0.3472], ["Sn", "2b", 0.25, 0.75, 0.5106]], "relaxed_in": "r²SCAN", "starting_structure": "a calculated one from the Alexandria database"}, "values": {"plasma_frequency_eV": 6.43, "rms_fermi_velocity_1e5_m_per_s": 9.32, "resistivity_times_mean_free_path_1e-16_ohm_m2": 11.9, "lowest_plasma_frequency_eV": 5.32, "highest_plasma_frequency_eV": 7.38, "resistivity_times_mean_free_path_along_best_axis_1e-16_ohm_m2": 9.41, "resistivity_times_mean_free_path_along_worst_axis_1e-16_ohm_m2": 16.8}, "ground_state": {"method": "r²SCAN", "program": "dft", "energy_above_hull_meV_per_atom": 95, "magnetic_order": "none"}, "notes_on_the_results": {"notes": ["The plasma frequency is 7.38 eV along a, 6.42 along b and 5.32 along c, with a root mean square of 6.43. On their own k-mesh, these sums have 0.42 states per eV and atom at the Fermi level.", "The resistivity times λ is 9.41 × 10⁻¹⁶ Ω m² along a, 11.5 along b and 16.8 along c, with a harmonic mean of 11.9."]}, "run_times": {"this_property": ["r²SCAN single point with band energies, 25 runs (16 atoms, 120 k-points): from 15 s (bands at 118 k-points) to 4.9 min (bands at 1,419 k-points) on 16 vCPUs, summing to 48 min.", "BoltzTraP2, band interpolation and Boltzmann transport, 5 runs (16 atoms, 14 bands): from 8 s (53 irreducible k-points) to 25 s (1,785 irreducible k-points) on 4 vCPUs (AMD EPYC), summing to 67 s.", "BoltzTraP2, band interpolation and Boltzmann transport, 2 runs (16 atoms, 14 bands): 84 s (4,719 irreducible k-points) and 9.2 min (12,771 irreducible k-points) on 32 vCPUs (AMD EPYC).", "Together these used 19 vCPU-hours."]}}